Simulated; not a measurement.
{"formula": "Rb3K3Se4S2", "space_group": "P-62m", "property": "relaxed structure and formation energy", "method": {"name": "r²SCAN+rVV10", "program": "dft"}, "notes": ["A learned potential took the relaxation's first steps, and DFT finished it. No distortion of lower symmetry was looked for, except any that an order of spins or orbitals brings, so the crystal may be unstable against one.", "The hull is built from a list of measured and predicted phases of these elements, in the same method. Most of those were relaxed by a learned potential and then loosely by DFT, which in a few left the potential's cell as it was.", "The formation energy is relative to bcc Rb, bcc K, trigonal Se and orthorhombic S₈.", "Our list of phases has no other structure of this formula, so none was compared.", "The gap in r²SCAN+rVV10 is typically 20 to 30% too narrow, by our tests."], "values": {"formation_energy_eV_per_atom": -1.104, "energy_above_hull_meV_per_atom": 13, "cohesive_energy_eV_per_atom": 2.96, "band_gap_eV": 1.18, "gap_is_direct": false, "least_direct_gap_eV": 1.5, "density_g_per_cm3": 3.0, "volume_Å3_per_atom": 34.73, "magnetic_order": "none", "dimensions_of_bonding": 3, "is_polar": false, "nearest_neighbours_Å": {"S–S": 2.14, "Se–Se": 2.4, "Rb–S": 3.28, "K–S": 3.33}, "neighbours": {"Rb": "2 S at 3.28 Å and 4 Se at 3.43 Å", "K": "2 S at 3.33 Å and 4 Se at 3.33 Å", "Se": "1 Se at 2.40 Å, 3 K at 3.33 Å and 3 Rb at 3.43 Å", "S": "1 S at 2.14 Å, 3 Rb at 3.28 Å and 3 K at 3.33 Å"}, "lowest_mixture_of_other_formulas": [{"formula": "Rb2Se2", "space_group": "Pbam", "share_of_atoms": 0.5, "formation_energy_eV_per_atom": -1.117, "structure_is_by_analogy": true}, {"formula": "K2S2", "space_group": "P-62m", "share_of_atoms": 0.25, "formation_energy_eV_per_atom": -1.119, "structure_is_from": "the Materials Project"}, {"formula": "K3Se2S", "space_group": "P-62m", "share_of_atoms": 0.25, "formation_energy_eV_per_atom": -1.114, "structure_is_from": "OQMD"}], "energy_above_that_mixture_meV_per_atom": 13}, "structure": {"cell": {"a": 8.868, "c": 6.12}, "sites": [["Rb", "3f", 0.3493, 0, 0], ["K", "3g", 0.699, 0, 0.5], ["Se", "4h", "1/3", "2/3", 0.3037], ["S", "2e", 0, 0, 0.1748]], "relaxed_in": "r²SCAN+rVV10", "before_relaxation": {"source": "a calculated one from the Open Quantum Materials Database", "space_group": "P-62m", "cell": {"a": 9, "c": 6.244}, "sites": [["Rb", "3f", 0.3487, 0, 0], ["K", "3g", 0.6993, 0, 0.5], ["Se", "4h", "1/3", "2/3", 0.3057], ["S", "2e", 0, 0, 0.1721]]}}, "notes_on_the_results": {"notes": ["No moments survive from a start with parallel spins.", "The band gap is indirect, from Γ to A. The least direct gap lies at A."], "on_the_method": {"known_error": "On compounds with a large volume per atom in our tests, it missed measured formation enthalpies by 0.06 eV per atom and volumes by 1.7% on average. Its competing phases and elements may have used any of our builds. Put on one zero, their energies agreed within 0.13 meV per atom in nine of ten, but about one magnetic run in fifty ended in another state."}}, "run_times": {"relaxation_and_ground_state": ["The learned potential PET-MAD, first guess at the structure, which DFT may not use (12 atoms): 11 s on 4 vCPUs (AMD EPYC).", "r²SCAN+rVV10 single point, 2 runs (12 atoms): 21 s (150 k-points) and 26 s (36 k-points, spin-polarised) on 4 vCPUs (AMD EPYC).", "r²SCAN+rVV10 relaxation (12 atoms, 36 k-points, 7 steps): 29 s on 4 vCPUs (AMD EPYC).", "r²SCAN+rVV10 single point with band energies (12 atoms, 36 k-points, bands at 44 k-points): 9 s on 16 vCPUs (AMD EPYC).", "r²SCAN+rVV10 single point with band energies (12 atoms, 36 k-points, bands at 12 k-points): 14 s on 4 vCPUs (AMD EPYC).", "Together these used 9.1 vCPU-minutes."]}}